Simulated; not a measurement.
{"formula": "Sr2RhBiN", "space_group": "P4/mmm", "property": "magnetic moments under pressure", "method": {"name": "r²SCAN+rVV10, from cells of slightly less and more volume with the shape and atoms relaxed, at 0 K", "program": "dft", "known_error": "In our tests of r²SCAN on three strongly magnetic metals, the net moment's fall with pressure was within 12% of the measured one in two of them, but three times too small in YFe₂, and in 29 crystals whose d ln m/d ln V was 1 or more, another meta-GGA found no magnetic order in half, and typically differed by a factor of two in the rest."}, "notes": ["The values leave out spin–orbit coupling."], "caution": "Some of these results are doubtful; see the notes after them.", "structure": {"cell": {"a": 5.687, "c": 3.75}, "sites": [["Sr", "2e", 0, 0.5, 0.5], ["Rh", "1a", 0, 0, 0], ["Bi", "1c", 0.5, 0.5, 0], ["N", "1b", 0, 0, 0.5]], "relaxed_in": "r²SCAN+rVV10", "starting_structure": "a calculated one from the Alexandria database"}, "values": {"log_moment_slope_with_log_volume": null, "hydrostatic_bulk_modulus_GPa": 51.3}, "ground_state": {"method": "r²SCAN+rVV10", "program": "dft", "energy_above_hull_meV_per_atom": 69, "magnetic_order": "antiferromagnetic", "kind_of_order_is_decided_in_this_method": false}, "notes_on_the_results": {"notes": ["With 2% less and more volume (steps of 0.02 in ln V), and the shape and atoms relaxed, in the same magnetic order, the pressure changes by +1.05 and −1.00 GPa, which is a bulk modulus of 51.3 GPa. Each 1% of volume changes a by 0.50% and c by 0.00%.", "The integral of the spin density's size, which is 0.05 μB per atom, changes by +2.67% when squeezed and by −6.20% when stretched. Those make no single slope, as where the spin state changes. The squeezed side alone gives a d ln m/d ln V of −1.34 and the stretched side −3.10, and neither counts as a result.", "Its elastic constants didn't settle whether the structure is mechanically stable, and these results are for it with its symmetry kept.", "The remaining notes are on the crystal's structure and ground state.", "The magnetic order is undecided, since the lowest states are too close to rank with confidence. Only some starts reach its moments, and DFT often gives such a metal moments that the real one lacks, so this one's may not be real."]}, "run_times": {"this_property": ["r²SCAN+rVV10 relaxation in a fixed cell, 6 runs (10 atoms, 360 k-points, spin-polarised, 1 step): 16 to 33 s each on 16 vCPUs (Intel Xeon), summing to 2.1 min."]}}